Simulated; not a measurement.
{"formula": "K2SrF6", "space_group": "P-1", "property": "Bader charges", "method": {"name": "r²SCAN, with Bader's analysis of the density", "program": "our DFT code", "known_error": "In our tests on over 100 crystals, our DFT code's and VASP's mean charges of an element differed by 0.01 e in the median, and by about 0.3 e at most, in perchlorates, where our DFT code's match a calculation with all the electrons."}, "notes": ["Sites are numbered by element in the order of the structure's list, and are given only where an element's atoms differ by 0.05 e or more.", "A Bader charge is not an oxidation state: in a salt it's usually smaller, and in an alloy it also counts how the atoms share the space.", "Our own script averages the atoms' charges, and gives any maximum of the density on a bond between two like atoms of a non-metal or metalloid to those atoms.", "The remaining notes are on the crystal's structure and ground state.", "The gap of a halide in r²SCAN is typically 25 to 35% too narrow, by our tests."], "structure": {"cell": {"a": 3.686, "b": 6.34, "c": 6.975, "alpha": 104.9, "beta": 98.69, "gamma": 106.64}, "sites": [["K", "2i", 0.1497, 0.3987, 0.7062], ["Sr", "1a", 0, 0, 0], ["F", "2i", 0.2045, 0.3044, 0.3226], ["F", "2i", 0.4167, 0.0832, 0.4516], ["F", "2i", 0.4062, 0.7664, 0.0622]], "relaxed_in": "r²SCAN", "starting_structure": "a calculated one from the Alexandria database"}, "values": {"mean_charges_e": {"K": 0.9, "Sr": 1.7, "F": -0.58}, "charges_of_unlike_sites_e": {"F1": -0.7, "F2": -0.19, "F3": -0.86}, "mean_basin_volumes_Å3": {"K": 18.5, "Sr": 17.0, "F": 15.4}}, "ground_state": {"method": "r²SCAN", "program": "our DFT code", "energy_above_hull_meV_per_atom": 75, "magnetic_order": "none"}, "run_times": {"this_property": ["Our DFT code, r²SCAN single point with Bader charges (9 atoms, 300 k-points): 8 s on 16 vCPUs (Intel Xeon)."]}}